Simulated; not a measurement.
{"formula": "C7H17EuO11", "space_group": "P-1", "property": "effective masses", "method": {"name": "r²SCAN+rVV10 without spin–orbit coupling or phonons, as the bare bands' conductivity masses, averaged over each edge's carriers at 300 K", "program": "The DFT code and BoltzTraP2 26.3.1", "known_error": "We have no test on magnets or on bands as narrow as its electrons' and holes', whose masses depend strongly on the functional, and whose real carriers often hop as small polarons."}, "notes": ["A carrier's mass is the harmonic mean over directions.", "The distance to the next band is the least at one k-point, among the states within 0.1 eV of the edge.", "A density-of-states mass is that of one band with both spins which would hold as many carriers.", "Spin–orbit coupling on its heavy atoms can change the masses markedly.", "The moments are held in their order, which a real crystal may have lost at 300 K. Another order, even of nearly the same energy, can halve or double a heavy mass.", "Values are capped at 50 mₑ. A heavier mass is only rough, and the interpolation's noise can make it far too light.", "Coordinates of k are in the reciprocal axes of the conventional cell.", "The remaining notes are on the crystal's structure and ground state.", "r²SCAN puts Eu's filled 4f levels too high, which narrows the gap of a compound of divalent Eu or closes it, and its volume can be 5% too small. It also binds trivalent Eu too weakly, by about 0.6 eV for each Eu atom beyond its usual error, in our test against measurement.", "Beside the open 4f shell of trivalent Ce, Eu or Yb, the gap in r²SCAN+rVV10 usually opens at the 4f levels, and was 4 to 8 times too narrow in our tests on five oxides.", "r²SCAN+rVV10 can choose the wrong magnetic order, or give one to a crystal that really has none."], "caution": "Some of these results are doubtful; see the notes after them.", "values": {"electron_mass_mₑ": "over 50", "electron_masses_by_direction_mₑ": {"at 10° from [110]": "over 50", "at 16° from [1−10]": "over 50", "normal to the ab plane": "over 50"}, "electron_mass_within_layers_mₑ": "over 50", "electron_density_of_states_mass_mₑ": 14, "effective_density_of_conduction_states_at_300_K_per_cm3": 1.3e+21, "conduction_bottom_at": "zone-boundary point k = (0, 0.5, −0.5)", "distance_to_the_next_conduction_band_of_its_spin_eV": 0.0, "distance_to_the_conduction_bottom_of_the_other_spin_eV": 3.86, "hole_mass_mₑ": "over 50", "hole_masses_by_direction_mₑ": {"at 12° from [1−10]": 29, "at 20° from a": "over 50", "at 9° from the normal to the ab plane": "over 50"}, "hole_mass_within_layers_mₑ": 42, "hole_density_of_states_mass_mₑ": 15, "effective_density_of_valence_states_at_300_K_per_cm3": 1.4e+21, "valence_top_at": "zone-boundary point k = (0, 0.5, −0.5)", "distance_to_the_next_valence_band_of_its_spin_eV": 0.0, "distance_to_the_valence_top_of_the_other_spin_eV": 0.15}, "structure": {"cell": {"a": 8.046, "b": 8.876, "c": 9.813, "alpha": 86.13, "beta": 72.54, "gamma": 67.62}, "sites": [["Eu", "2i", 0.0689, 0.2869, 0.0979], ["H", "2i", 0.0816, 0.5178, 0.619], ["H", "2i", 0.0936, 0.3444, 0.4095], ["H", "2i", 0.0681, 0.795, 0.448], ["H", "2i", 0.1533, 0.955, 0.4098], ["H", "2i", 0.2046, 0.9333, 0.9886], ["H", "2i", 0.2107, 0.2233, 0.587], ["H", "2i", 0.224, 0.5444, 0.2838], ["H", "2i", 0.244, 0.0401, 0.8597], ["H", "2i", 0.3451, 0.2954, 0.4716], ["H", "2i", 0.3379, 0.8314, 0.1645], ["H", "2i", 0.3564, 0.8523, 0.6766], ["H", "2i", 0.3836, 0.6708, 0.709], ["H", "2i", 0.413, 0.5271, 0.1318], ["H", "2i", 0.4089, 0.2239, 0.2237], ["H", "2i", 0.4329, 0.6107, 0.4052], ["H", "2i", 0.4824, 0.1002, 0.0984], ["H", "2i", 0.4647, 0.7981, 0.3711], ["C", "2i", 0.039, 0.0302, 0.7], ["C", "2i", 0.1171, 0.8679, 0.363], ["C", "2i", 0.1509, 0.6539, 0.1011], ["C", "2i", 0.2757, 0.6134, 0.1961], ["C", "2i", 0.298, 0.7581, 0.2529], ["C", "2i", 0.3547, 0.3865, 0.7912], ["C", "2i", 0.4579, 0.6946, 0.3219], ["O", "2i", 0.0119, 0.3726, 0.3469], ["O", "2i", 0.0185, 0.9117, 0.77], ["O", "2i", 0.0738, 0.5568, 0.0896], ["O", "2i", 0.1248, 0.7798, 0.0298], ["O", "2i", 0.1853, 0.0626, 0.6791], ["O", "2i", 0.2153, 0.3206, 0.5324], ["O", "2i", 0.2576, 0.0176, 0.9556], ["O", "2i", 0.263, 0.5381, 0.7878], ["O", "2i", 0.306, 0.2949, 0.8841], ["O", "2i", 0.3647, 0.1774, 0.1604], ["O", "2i", 0.4528, 0.7433, 0.6746]], "relaxed_in": "r²SCAN+rVV10", "starting_structure": "a measured one from the Crystallography Open Database"}, "ground_state": {"method": "r²SCAN+rVV10", "program": "dft", "energy_above_hull_meV_per_atom": 60, "magnetic_order": "ferromagnetic", "kind_of_order_is_decided_in_this_method": false}, "notes_on_the_results": {"notes": ["Electrons, whose edge lies at the zone-boundary point k = (0, 0.5, −0.5): 110 mₑ at 10° from [110], 150 at 16° from [1−10] and 4700 normal to the ab plane, with a harmonic mean of 190. Within the layers the mass runs from 110 mₑ at 10° from [110] to 150 at 16° from [1−10], with a harmonic mean of 130. Their density-of-states mass, that of one band with both spins which would hold as many carriers as all their valleys do, is 13.8 mₑ. At the edge's own wavevector, the next band of its spin lies 0.05 eV higher. Among the states within 0.1 eV of the edge, that vertical distance falls to zero. The other spin's edge lies about 3.86 eV higher.", "Holes, whose edge lies at the zone-boundary point k = (0, 0.5, −0.5): 29.2 mₑ at 12° from [1−10], 75 at 20° from a and 230 at 9° from the normal to the ab plane, with a harmonic mean of 58. Within the layers the mass runs from 29.4 mₑ at 20° from the normal to the ac plane to 76 at 20° from a, with a harmonic mean of 42.4, or 37.0 with the heavier counted as 50. Their density-of-states mass, that of one band with both spins which would hold as many carriers as all their valleys do, is 14.5 mₑ. At the edge's own wavevector, the next band of its spin lies 0.07 eV lower. Among the states within 0.1 eV of the edge, that vertical distance falls to zero. The other spin's edge lies about 0.15 eV lower.", "HSE06 puts the conduction bottom at zone-boundary point k = (0.5, 0.5, 0.5), so the electrons' masses may differ from these.", "HSE06 puts the valence top at zone-boundary point k = (0.5, 0.5, 0.5), so the holes' masses may differ from these.", "The gap of these bands, 0.68 eV, is well under HSE06's, 3.17, so their edges may be other states than the real ones, or have other shapes.", "The remaining notes are on the crystal's structure and ground state.", "Its Eu has a moment of about 6 μB, which marks it as trivalent, or nearly so. The real trivalent ion has no moment in its ground state, since its orbital moment, which is left out here, cancels its spin. r²SCAN+rVV10 also puts its one empty majority-spin 4f level at or just above the Fermi level, which closes any real gap or makes it far too narrow.", "The magnetic order is undecided, since the lowest states are too close to rank with confidence."]}, "run_times": {"this_property": ["r²SCAN+rVV10 single point with band energies, 7 runs (72 atoms, 80 k-points, spin-polarised): from 62 s (bands at 52 k-points) to 3.6 min (bands at 160 k-points) on 16 vCPUs (AMD EPYC), summing to 17 min.", "BoltzTraP2, band interpolation and Boltzmann transport (72 atoms, 20 bands, 71 irreducible k-points): 3 s on 4 vCPUs (AMD EPYC).", "Together these used 4.4 vCPU-hours."]}}